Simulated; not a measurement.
{"formula": "FeBrO2", "space_group": "P2/c", "property": "Bader charges", "method": {"name": "r²SCAN+U (U = 2.5 eV on Fe), with Bader's analysis of the density", "program": "our DFT code", "known_error": "In our tests on over 100 crystals, our DFT code's and VASP's mean charges of an element differed by 0.01 e in the median, and by about 0.3 e at most, in perchlorates, where our DFT code's match a calculation with all the electrons."}, "notes": ["A Bader charge is not an oxidation state: in a salt it's usually smaller, and in an alloy it also counts how the atoms share the space.", "Our own script averages the atoms' charges, and gives any maximum of the density on a bond between two like atoms of a non-metal or metalloid to those atoms.", "The remaining notes are on the crystal's structure and ground state.", "The crystal's structure is within 0.1 Å of space group C2/m.", "In our tests on oxides, the gap in r²SCAN with a U missed measured ones by 0.5 eV on average, and was about as often too wide as too narrow.", "r²SCAN+U can choose the wrong magnetic order, or give one to a crystal that really has none."], "values": {"mean_charges_e": {"Fe": 1.9, "Br": 0.34, "O": -1.12}, "mean_basin_volumes_Å3": {"Fe": 8.4, "Br": 20.8, "O": 11.9}}, "structure": {"cell": {"a": 6.418, "b": 3.264, "c": 5.567, "beta": 114.56}, "sites": [["Fe", "2e", 0, 0.2461, 0.25], ["Br", "2f", 0.5, 0.2511, 0.25], ["O", "4g", 0.1584, 0.253, 0.9885]], "relaxed_in": "r²SCAN+U (U = 2.5 eV on Fe)", "starting_structure": "a calculated one from the Alexandria database"}, "ground_state": {"method": "r²SCAN+U", "program": "our DFT code", "energy_above_hull_meV_per_atom": 258, "magnetic_order": "antiferromagnetic"}, "notes_on_the_results": {"notes": ["The remaining notes are on the crystal's structure and ground state.", "The crystal's relaxation began in space group R-3m with 4 atoms in the primitive cell, and didn't keep that symmetry."]}, "run_times": {"this_property": ["Our DFT code, r²SCAN+U single point with Bader charges (16 atoms, 216 k-points, spin-polarised): 13 s on 16 vCPUs (AMD EPYC)."]}}